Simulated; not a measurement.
{"formula": "GaAlP2", "space_group": "I-42d", "property": "a calculation that gave no result", "of": {"calculation": "a search for hops corrected by DFT", "settings": {"ion": "P", "by": "interstitial", "charge": 0, "directions": 1}}, "method": {"name": "a search for hops corrected by DFT, for the crystal as relaxed in r²SCAN", "program": "UPET 0.3.1, and the DFT code"}, "notes": ["The remaining notes are on the crystal's structure and ground state.", "The gap in r²SCAN is typically 20 to 30% too narrow, by our tests."], "structure": {"cell": {"a": 5.465, "c": 10.935}, "sites": [["Ga", "4a", 0, 0, 0], ["Al", "4b", 0, 0, 0.5], ["P", "8d", 0.2496, 0.25, 0.125]], "relaxed_in": "r²SCAN", "starting_structure": "a calculated one from the Alexandria database"}, "ground_state": {"method": "r²SCAN", "program": "dft", "energy_above_hull_meV_per_atom": 4, "magnetic_order": "none"}, "notes_on_the_results": {"notes": ["No barrier is given for interstitial P in a neutral cell, since DFT didn't settle the saddle in 10 steps from the learned potential's structure. The search ran in the learned potential PET-MAD, in a supercell of 64 atoms that repeats every 10.9 Å, with the crystal's lattice held. The supercell is neutral, but its interstitial may pass charge to the crystal's bands, and a real one may be charged. As the potential relaxes it in this supercell, without DFT, the interstitial can rest in several forms. Form A is a pair of P atoms 2.12 Å apart that share one P site. Form B, which is 0.09 eV higher, is at (0.40, 0.29, 0.45), with 1 Ga at 2.21 Å, 2 Al at 2.82 to 2.88 Å and 2 P at 2.22 Å. Form C, which is 0.15 eV higher, is at (0.10, 0.39, 0.35), with 1 Ga at 2.21 Å, 2 Al at 2.80 to 3.19 Å and 2 P at 2.22 Å. Form D, which is 0.26 eV higher, is a pair of P atoms 2.11 Å apart that share one P site. In r²SCAN, form A is the lowest, and form D is 0.14 eV higher, form C is 0.33 eV higher and form B is 0.45 eV higher. Energies are counted from the interstitial's lowest form, and the potential's values, in the same supercell, are in brackets. Those values, all of the potential's other figures below and the lengths of the hops come from structures that the potential relaxed and DFT didn't. The interstitial's hops calculated in r²SCAN are one from form A to form D, of 1.57 Å along ⟨110⟩, with its saddle at 0.23 eV (0.47); one from form A to form B, in which 2 atoms move together, by 1.28 and 1.10 Å, at 0.78 eV (0.48); one from form D to form B, in which 2 atoms move together, by 1.22 and 1.05 Å, at 1.40 eV (0.46). DFT's steps broke off before they had settled the saddle at 1.40 eV and the saddle at 0.78 eV, so each of those energies is only the last step's, and is no result. The potential's own energies, on structures that it relaxed and DFT didn't, give 0.48 eV in this supercell. DFT has no energy for the saddle that limits the path, so none of its figures counts as a value. For such a defect a potential can be much farther from DFT than for a simple ion in a salt. In the supercell the potential has 0.48 eV for the saddle that limits its own easiest path, and on the same structures, with no atom moved, a second potential, PET-OMat, has 0.30 eV."]}, "run_times": {"this_calculation": ["The learned potential PET-MAD, relaxations and nudged elastic bands for an interstitial's hops, then single points of the smaller cell in PET-OMat (65 atoms, at least 16 paths, minima and saddles relaxed again with 321 atoms): 2.3 h on 16 vCPUs (AMD EPYC).", "The learned potential PET-MAD, finite-difference Hessian to precondition DFT's steps, 7 runs (65 atoms): 52 to 67 s each on 4 vCPUs (AMD EPYC), summing to 7.0 min.", "r²SCAN single point, 38 runs (65 atoms, 1 k-point, spin-polarised): 38 to 48 s each on 4 vCPUs (AMD EPYC), summing to 27 min.", "Together these used 40 vCPU-hours."]}}